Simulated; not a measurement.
{"formula": "Ba2Ga3Te6O16F5", "space_group": "P4/mbm", "property": "Bader charges", "method": {"name": "r²SCAN, with Bader's analysis of the density", "program": "our DFT code", "known_error": "In our tests on over 100 crystals, our DFT code's and VASP's mean charges of an element differed by 0.01 e in the median, and by about 0.3 e at most, in perchlorates, where our DFT code's match a calculation with all the electrons."}, "notes": ["A Bader charge is not an oxidation state: in a salt it's usually smaller, and in an alloy it also counts how the atoms share the space.", "Our own script averages the atoms' charges, and gives any maximum of the density on a bond between two like atoms of a non-metal or metalloid to those atoms.", "The values leave out spin–orbit coupling.", "The remaining notes are on the crystal's structure and ground state.", "The gap in r²SCAN is typically 20 to 30% too narrow, by our tests."], "values": {"mean_charges_e": {"Ba": 1.71, "Ga": 2.11, "Te": 2.41, "O": -1.26, "F": -0.81}, "mean_basin_volumes_Å3": {"Ba": 23.9, "Ga": 6.8, "Te": 18.6, "O": 14.1, "F": 13.1}}, "structure": {"cell": {"a": 8.942, "c": 11.758}, "sites": [["Ba", "4g", 0.1663, 0.6663, 0], ["Ga", "2b", 0, 0, 0.5], ["Ga", "4e", 0, 0, 0.1672], ["Te", "4h", 0.1881, 0.6881, 0.5], ["Te", "8k", 0.3372, 0.8372, 0.2559], ["O", "8j", 0.1009, 0.188, 0.5], ["O", "8k", 0.1977, 0.6977, 0.3208], ["O", "16l", 0.0855, 0.2011, 0.149], ["F", "2a", 0, 0, 0], ["F", "4e", 0, 0, 0.3274], ["F", "4f", 0, 0.5, 0.1339]], "relaxed_in": "r²SCAN", "starting_structure": "a calculated one from the Open Quantum Materials Database"}, "ground_state": {"method": "r²SCAN", "program": "our DFT code", "energy_above_hull_meV_per_atom": 0, "magnetic_order": "none"}, "run_times": {"this_property": ["Our DFT code, r²SCAN single point with Bader charges (64 atoms, 54 k-points): 56 s on 16 vCPUs (Intel Xeon)."]}}